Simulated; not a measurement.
{"material": "amorphous Si₀.₈La₀.₂O₁.₉ on 4H-SiC", "family": "amorphous insulators on GaN and silicon carbide", "design": {"channel": "4H-SiC", "host": "Si", "guest": "La", "share": 0.2, "nitrogen": 0}, "what": "one periodic stack of amorphous Si₀.₈La₀.₂O₁.₉ and 4H-SiC(0001), with two interfaces", "formula": "La8C120H24O88Si152", "method": "Quenched from the melt with the learned potential PET-MAD, and partly relaxed in r²SCAN with the channel's inner planes held. The barriers use this stack's line-up, HSE06 edges for the channel, and dielectric-dependent PBE0 edges for the vibrating glass. The channel is two mirrored halves, whose backs are capped with hydrogen and face each other across a gap.", "check_against_measurements": {"summary": "Barriers for holes were compared with 18 photoemission values from three groups, mostly of simple oxides on GaN. A change of insulator within one group's values was 0.63 eV off, against 1.03 eV for predicting no change, but among the metal oxides alone it was hardly better than predicting no change. Barriers for electrons failed the same check (1.6 eV off, no better than no change), and oxynitrides, the interface's own dipole and the other properties are unchecked.", "properties": {"barrier for holes": {"bar": "missed, with an error in a change of 0.63 eV, where 0.5 was allowed and predicting no change gives 1.03", "least_change_taken_as_resolved": "0.65 eV"}}, "failed": {"barrier for electrons": "an error in a change of 1.63 eV, against a bar of 0.50 and 1.60 for predicting no change"}}, "caveats": ["The hybrid's gaps of these glasses can miss those of real films by about 2 eV either way. Silica's is 9.9 eV against a measured 8.9 (Afanas'ev and Stesmans, 2000), and MgO's barriers on GaN are 2.3 eV for holes and 0.1 for electrons, against a measured 1.2 and 2.8 (Supardan and colleagues, 2019)."], "caution": "Some of these results are doubtful; see the notes after them.", "against_photoemission": "This very pair wasn't compared. In the check's SiO₂ on 4H-SiC, the insulator's conduction edge over the channel's valence edge is 0.13 eV above one group's measured value, and the barrier for holes is 0.88 eV above one group's measured value. This design may miss by another amount.", "quench_ps": 13.8, "barriers_ev": {"electrons": 3.638, "holes": 1.397}, "r2scan_gap_at_one_k_point_ev": 1.583, "largest_force_left_ev_angstrom": 0.175, "structure_from_learned_potential": {"lattice_angstrom": [[9.228, 5.328, 0.0], [-9.228, 5.328, 0.0], [0.0, 0.0, 48.627]], "sites_fractional": [["Si", 0.0025, 0.5032, 0.5618], ["Si", 0.1622, 0.8285, 0.5623], ["Si", 0.0045, 0.9959, 0.5662], ["Si", 0.1548, 0.3254, 0.5649], ["Si", 0.3341, 0.6685, 0.5626], ["Si", 0.3322, 0.1682, 0.5564], ["Si", 0.4996, 0.5036, 0.5632], ["Si", 0.6701, 0.8414, 0.5668], ["Si", 0.5, 0.0104, 0.5649], ["Si", 0.669, 0.3398, 0.564], ["Si", 0.8312, 0.6674, 0.5632], ["Si", 0.8321, 0.1733, 0.5624], ["C", 0.169, 0.6684, 0.5487], ["C", 0.3294, 0.9989, 0.5507], ["C", 0.1646, 0.1662, 0.5508], ["C", 0.3283, 0.496, 0.5523], ["C", 0.5025, 0.84, 0.5527], ["C", 0.5002, 0.3354, 0.5504], ["C", 0.6656, 0.6721, 0.551], ["C", 0.8377, 0.004, 0.5527], ["C", 0.665, 0.1713, 0.5506], ["C", 0.8344, 0.5023, 0.5503], ["C", 0.9981, 0.8311, 0.5505], ["C", 0.9998, 0.3358, 0.5496], ["Si", 0.1668, 0.6667, 0.5109], ["Si", 0.3327, 0.9991, 0.5111], ["Si", 0.1654, 0.1665, 0.5113], ["Si", 0.3319, 0.499, 0.5123], ["Si", 0.5014, 0.8351, 0.5126], ["Si", 0.5006, 0.3341, 0.511], ["Si", 0.6667, 0.6688, 0.5121], ["Si", 0.8339, 0.9998, 0.5128], ["Si", 0.6666, 0.1676, 0.5118], ["Si", 0.8336, 0.5003, 0.5116], ["Si", 0.9989, 0.8324, 0.5117], ["Si", 0.0002, 0.334, 0.5113], ["C", 0.1667, 0.5, 0.4989], ["C", 0.3333, 0.8333, 0.4989], ["C", 0.1667, 1.0, 0.4989], ["C", 0.3333, 0.3333, 0.4989], ["C", 0.5, 0.6667, 0.4989], ["C", 0.5, 0.1667, 0.4989], ["C", 0.6667, 0.5, 0.4989], ["C", 0.8333, 0.8333, 0.4989], ["C", 0.6667, 1.0, 0.4989], ["C", 0.8333, 0.3333, 0.4989], ["C", 0.0, 0.6667, 0.4989], ["C", 0.0, 0.1667, 0.4989], ["Si", 0.1667, 0.5, 0.46], ["Si", 0.3333, 0.8333, 0.46], ["Si", 0.1667, 1.0, 0.46], ["Si", 0.3333, 0.3333, 0.46], ["Si", 0.5, 0.6667, 0.46], ["Si", 0.5, 0.1667, 0.46], ["Si", 0.6667, 0.5, 0.46], ["Si", 0.8333, 0.8333, 0.46], ["Si", 0.6667, 1.0, 0.46], ["Si", 0.8333, 0.3333, 0.46], ["Si", 0.0, 0.6667, 0.46], ["Si", 0.0, 0.1667, 0.46], ["C", 0.1667, 0.6667, 0.447], ["C", 0.3333, 0.0, 0.447], ["C", 0.1667, 0.1667, 0.447], ["C", 0.3333, 0.5, 0.447], ["C", 0.5, 0.8333, 0.447], ["C", 0.5, 0.3333, 0.447], ["C", 0.6667, 0.6667, 0.447], ["C", 0.8333, 0.0, 0.447], ["C", 0.6667, 0.1667, 0.447], ["C", 0.8333, 0.5, 0.447], ["C", 0.0, 0.8333, 0.447], ["C", 0.0, 0.3333, 0.447], ["Si", 0.1667, 0.6667, 0.4082], ["Si", 0.3333, 0.0, 0.4082], ["Si", 0.1667, 0.1667, 0.4082], ["Si", 0.3333, 0.5, 0.4082], ["Si", 0.5, 0.8333, 0.4082], ["Si", 0.5, 0.3333, 0.4082], ["Si", 0.6667, 0.6667, 0.4082], ["Si", 0.8333, 0.0, 0.4082], ["Si", 0.6667, 0.1667, 0.4082], ["Si", 0.8333, 0.5, 0.4082], ["Si", 0.0, 0.8333, 0.4082], ["Si", 0.0, 0.3333, 0.4082], ["C", 1.0, 0.5, 0.3954], ["C", 0.1667, 0.8333, 0.3954], ["C", 0.0, 0.0, 0.3954], ["C", 0.1667, 0.3333, 0.3954], ["C", 0.3333, 0.6667, 0.3954], ["C", 0.3333, 0.1667, 0.3954], ["C", 0.5, 0.5, 0.3954], ["C", 0.6667, 0.8333, 0.3954], ["C", 0.5, 1.0, 0.3954], ["C", 0.6667, 0.3333, 0.3954], ["C", 0.8333, 0.6667, 0.3954], ["C", 0.8333, 0.1667, 0.3954], ["Si", 1.0, 0.5, 0.3564], ["Si", 0.1667, 0.8333, 0.3564], ["Si", 0.0, 0.0, 0.3564], ["Si", 0.1667, 0.3333, 0.3564], ["Si", 0.3333, 0.6667, 0.3564], ["Si", 0.3333, 0.1667, 0.3564], ["Si", 0.5, 0.5, 0.3564], ["Si", 0.6667, 0.8333, 0.3564], ["Si", 0.5, 1.0, 0.3564], ["Si", 0.6667, 0.3333, 0.3564], ["Si", 0.8333, 0.6667, 0.3564], ["Si", 0.8333, 0.1667, 0.3564], ["C", 0.1667, 0.6667, 0.3435], ["C", 0.3333, 0.0, 0.3435], ["C", 0.1667, 0.1667, 0.3435], ["C", 0.3333, 0.5, 0.3435], ["C", 0.5, 0.8333, 0.3435], ["C", 0.5, 0.3333, 0.3435], ["C", 0.6667, 0.6667, 0.3435], ["C", 0.8333, 0.0, 0.3435], ["C", 0.6667, 0.1667, 0.3435], ["C", 0.8333, 0.5, 0.3435], ["C", 0.0, 0.8333, 0.3435], ["C", 0.0, 0.3333, 0.3435], ["H", 0.1667, 0.6667, 0.3215], ["H", 0.3333, 0.0, 0.3215], ["H", 0.1667, 0.1667, 0.3215], ["H", 0.3333, 0.5, 0.3215], ["H", 0.5, 0.8333, 0.3215], ["H", 0.5, 0.3333, 0.3215], ["H", 0.6667, 0.6667, 0.3215], ["H", 0.8333, 0.0, 0.3215], ["H", 0.6667, 0.1667, 0.3215], ["H", 0.8333, 0.5, 0.3215], ["H", 0.0, 0.8333, 0.3215], ["H", 0.0, 0.3333, 0.3215], ["Si", 0.9992, 0.5039, 0.0013], ["Si", 0.1601, 0.8411, 0.998], ["Si", 0.9987, 0.004, 0.0023], ["Si", 0.1675, 0.3361, 0.0075], ["Si", 0.3294, 0.6686, 0.9984], ["Si", 0.3377, 0.1723, 0.0003], ["Si", 0.4998, 0.5023, 0.9978], ["Si", 0.6705, 0.8294, 0.9984], ["Si", 0.5025, 0.0022, 0.9978], ["Si", 0.6691, 0.3357, 0.9999], ["Si", 0.8299, 0.665, 0.0024], ["Si", 0.8317, 0.1692, 0.9999], ["C", 0.1655, 0.6737, 0.0116], ["C", 0.3334, 0.0011, 0.0113], ["C", 0.1692, 0.1698, 0.014], ["C", 0.333, 0.504, 0.0127], ["C", 0.5015, 0.8333, 0.0105], ["C", 0.503, 0.3371, 0.0123], ["C", 0.6639, 0.6658, 0.0138], ["C", 0.8306, 0.0024, 0.0125], ["C", 0.6655, 0.1672, 0.0128], ["C", 0.8329, 0.5001, 0.0143], ["C", 0.9977, 0.8361, 0.0138], ["C", 0.9996, 0.3349, 0.0136], ["Si", 0.1666, 0.6691, 0.0512], ["Si", 0.3338, 0.9998, 0.051], ["Si", 0.1675, 0.1668, 0.053], ["Si", 0.3343, 0.5018, 0.0522], ["Si", 0.5006, 0.8335, 0.0507], ["Si", 0.5014, 0.3344, 0.0514], ["Si", 0.6658, 0.6663, 0.0519], ["Si", 0.8316, 0.9996, 0.0517], ["Si", 0.6657, 0.1661, 0.0516], ["Si", 0.8328, 0.4998, 0.0524], ["Si", 0.9998, 0.8334, 0.0522], ["Si", 0.9993, 0.3334, 0.0528], ["C", 0.1667, 0.5, 0.0646], ["C", 0.3333, 0.8333, 0.0646], ["C", 0.1667, 1.0, 0.0646], ["C", 0.3333, 0.3333, 0.0646], ["C", 0.5, 0.6667, 0.0646], ["C", 0.5, 0.1667, 0.0646], ["C", 0.6667, 0.5, 0.0646], ["C", 0.8333, 0.8333, 0.0646], ["C", 0.6667, 1.0, 0.0646], ["C", 0.8333, 0.3333, 0.0646], ["C", 0.0, 0.6667, 0.0646], ["C", 0.0, 0.1667, 0.0646], ["Si", 0.1667, 0.5, 0.1036], ["Si", 0.3333, 0.8333, 0.1036], ["Si", 0.1667, 1.0, 0.1036], ["Si", 0.3333, 0.3333, 0.1036], ["Si", 0.5, 0.6667, 0.1036], ["Si", 0.5, 0.1667, 0.1036], ["Si", 0.6667, 0.5, 0.1036], ["Si", 0.8333, 0.8333, 0.1036], ["Si", 0.6667, 1.0, 0.1036], ["Si", 0.8333, 0.3333, 0.1036], ["Si", 0.0, 0.6667, 0.1036], ["Si", 0.0, 0.1667, 0.1036], ["C", 0.1667, 0.6667, 0.1165], ["C", 0.3333, 0.0, 0.1165], ["C", 0.1667, 0.1667, 0.1165], ["C", 0.3333, 0.5, 0.1165], ["C", 0.5, 0.8333, 0.1165], ["C", 0.5, 0.3333, 0.1165], ["C", 0.6667, 0.6667, 0.1165], ["C", 0.8333, 0.0, 0.1165], ["C", 0.6667, 0.1667, 0.1165], ["C", 0.8333, 0.5, 0.1165], ["C", 0.0, 0.8333, 0.1165], ["C", 0.0, 0.3333, 0.1165], ["Si", 0.1667, 0.6667, 0.1553], ["Si", 0.3333, 0.0, 0.1553], ["Si", 0.1667, 0.1667, 0.1553], ["Si", 0.3333, 0.5, 0.1553], ["Si", 0.5, 0.8333, 0.1553], ["Si", 0.5, 0.3333, 0.1553], ["Si", 0.6667, 0.6667, 0.1553], ["Si", 0.8333, 0.0, 0.1553], ["Si", 0.6667, 0.1667, 0.1553], ["Si", 0.8333, 0.5, 0.1553], ["Si", 0.0, 0.8333, 0.1553], ["Si", 0.0, 0.3333, 0.1553], ["C", 1.0, 0.5, 0.1682], ["C", 0.1667, 0.8333, 0.1682], ["C", 0.0, 0.0, 0.1682], ["C", 0.1667, 0.3333, 0.1682], ["C", 0.3333, 0.6667, 0.1682], ["C", 0.3333, 0.1667, 0.1682], ["C", 0.5, 0.5, 0.1682], ["C", 0.6667, 0.8333, 0.1682], ["C", 0.5, 1.0, 0.1682], ["C", 0.6667, 0.3333, 0.1682], ["C", 0.8333, 0.6667, 0.1682], ["C", 0.8333, 0.1667, 0.1682], ["Si", 1.0, 0.5, 0.2071], ["Si", 0.1667, 0.8333, 0.2071], ["Si", 0.0, 0.0, 0.2071], ["Si", 0.1667, 0.3333, 0.2071], ["Si", 0.3333, 0.6667, 0.2071], ["Si", 0.3333, 0.1667, 0.2071], ["Si", 0.5, 0.5, 0.2071], ["Si", 0.6667, 0.8333, 0.2071], ["Si", 0.5, 1.0, 0.2071], ["Si", 0.6667, 0.3333, 0.2071], ["Si", 0.8333, 0.6667, 0.2071], ["Si", 0.8333, 0.1667, 0.2071], ["C", 0.1667, 0.6667, 0.2201], ["C", 0.3333, 0.0, 0.2201], ["C", 0.1667, 0.1667, 0.2201], ["C", 0.3333, 0.5, 0.2201], ["C", 0.5, 0.8333, 0.2201], ["C", 0.5, 0.3333, 0.2201], ["C", 0.6667, 0.6667, 0.2201], ["C", 0.8333, 0.0, 0.2201], ["C", 0.6667, 0.1667, 0.2201], ["C", 0.8333, 0.5, 0.2201], ["C", 0.0, 0.8333, 0.2201], ["C", 0.0, 0.3333, 0.2201], ["H", 0.1667, 0.6667, 0.2421], ["H", 0.3333, 0.0, 0.2421], ["H", 0.1667, 0.1667, 0.2421], ["H", 0.3333, 0.5, 0.2421], ["H", 0.5, 0.8333, 0.2421], ["H", 0.5, 0.3333, 0.2421], ["H", 0.6667, 0.6667, 0.2421], ["H", 0.8333, 0.0, 0.2421], ["H", 0.6667, 0.1667, 0.2421], ["H", 0.8333, 0.5, 0.2421], ["H", 0.0, 0.8333, 0.2421], ["H", 0.0, 0.3333, 0.2421], ["Si", 0.4895, 0.5116, 0.9188], ["La", 0.9856, 0.1011, 0.882], ["O", 0.9358, 0.7939, 0.8227], ["O", 0.0505, 0.3968, 0.7329], ["O", 0.911, 0.8412, 0.9304], ["O", 0.1121, 0.3073, 0.7788], ["O", 0.187, 0.7838, 0.8034], ["O", 0.8668, 0.7894, 0.7269], ["O", 0.3773, 0.8336, 0.9237], ["O", 0.5167, 0.5087, 0.8853], ["Si", 0.5977, 0.3213, 0.8429], ["Si", 0.4875, 0.0018, 0.9308], ["O", 0.7917, 0.7287, 0.8696], ["Si", 0.8413, 0.3437, 0.954], ["O", 0.1716, 0.5827, 0.7714], ["O", 0.6826, 0.4887, 0.7258], ["Si", 0.3087, 0.6654, 0.9321], ["O", 0.3094, 0.659, 0.9657], ["O", 0.6672, 0.3721, 0.5968], ["O", 0.6308, 0.0721, 0.9119], ["O", 0.0079, 0.3518, 0.6383], ["La", 0.2913, 0.9511, 0.8442], ["O", 0.1647, 0.0652, 0.9253], ["O", 0.7772, 0.0923, 0.868], ["O", 0.676, 0.311, 0.8139], ["O", 0.6568, 0.5336, 0.6418], ["O", 0.9316, 0.1136, 0.7287], ["Si", 0.2429, 0.1898, 0.714], ["O", 0.871, 0.4654, 0.6666], ["O", 0.6978, 0.8199, 0.9651], ["O", 0.9814, 0.4831, 0.9684], ["Si", 0.5748, 0.7742, 0.6836], ["O", 0.0275, 0.5212, 0.5954], ["O", 0.0074, 0.0136, 0.7746], ["O", 0.8988, 0.3576, 0.7785], ["O", 0.4191, 0.2471, 0.8407], ["O", 0.814, 0.654, 0.5969], ["La", 0.553, 0.3788, 0.7651], ["O", 0.0033, 0.4385, 0.8749], ["O", 0.1307, 0.0223, 0.7052], ["O", 0.1611, 0.8006, 0.5959], ["Si", 0.2844, 0.735, 0.7863], ["O", 0.5807, 0.2123, 0.6464], ["O", 0.1758, 0.2851, 0.702], ["O", 0.4182, 0.1018, 0.9234], ["O", 0.4422, 0.0415, 0.8085], ["Si", 0.064, 0.5575, 0.8511], ["O", 0.4022, 0.5981, 0.9206], ["O", 0.0326, 0.9848, 0.598], ["Si", 0.9602, 0.2244, 0.6168], ["O", 0.2366, 0.604, 0.8464], ["O", 0.6755, 0.8549, 0.6007], ["O", 0.694, 0.3372, 0.9662], ["Si", 0.1727, 0.6601, 0.6079], ["O", 0.254, 0.2133, 0.748], ["O", 0.84, 0.1987, 0.9667], ["O", 0.2725, 0.8081, 0.687], ["O", 0.6606, 0.6167, 0.9256], ["Si", 0.0285, 0.4178, 0.9073], ["Si", 0.2908, 0.2826, 0.8294], ["La", 0.7443, 0.9401, 0.7501], ["O", 0.5367, 0.6793, 0.8467], ["O", 0.826, 0.6603, 0.9692], ["La", 0.3769, 0.9692, 0.7182], ["O", 0.5182, 0.5046, 0.5962], ["O", 0.6521, 0.4939, 0.8431], ["O", 0.1583, 0.224, 0.8494], ["Si", 0.6647, 0.5143, 0.6103], ["O", 0.6157, 0.6581, 0.6983], ["O", 0.9855, 0.7823, 0.6799], ["Si", 0.9774, 0.4042, 0.6678], ["O", 0.3171, 0.6652, 0.5962], ["O", 0.5816, 0.8852, 0.7074], ["O", 0.0673, 0.2937, 0.911], ["O", 0.8326, 0.2023, 0.5953], ["O", 0.8703, 0.3696, 0.922], ["O", 0.692, 0.8369, 0.658], ["O", 0.4144, 0.6837, 0.6691], ["Si", 0.7042, 0.9345, 0.6315], ["Si", 0.0588, 0.412, 0.7656], ["O", 0.6326, 0.664, 0.7547], ["O", 0.3237, 0.9932, 0.6393], ["Si", 0.9521, 0.7842, 0.855], ["La", 0.6396, 0.3926, 0.6767], ["Si", 0.625, 0.6071, 0.8617], ["O", 0.1476, 0.576, 0.9195], ["O", 0.139, 0.863, 0.9643], ["Si", 0.3332, 0.1796, 0.9342], ["O", 0.4904, 0.5084, 0.9658], ["O", 0.919, 0.2629, 0.6877], ["Si", 0.4925, 0.062, 0.6309], ["O", 0.1378, 0.5166, 0.6802], ["O", 0.3542, 0.4531, 0.8216], ["Si", 0.0607, 0.9404, 0.947], ["O", 0.5144, 0.0093, 0.9643], ["O", 0.2606, 0.2005, 0.7994], ["O", 0.1081, 0.2792, 0.5974], ["O", 0.0678, 0.9372, 0.8681], ["Si", 0.0254, 0.8455, 0.7102], ["O", 0.4016, 0.2209, 0.7057], ["O", 0.3882, 0.869, 0.7649], ["O", 0.6388, 0.2486, 0.8676], ["Si", 0.6344, 0.0929, 0.8774], ["Si", 0.7623, 0.731, 0.9476], ["Si", 0.2581, 0.6748, 0.6701], ["Si", 0.6975, 0.6474, 0.7259], ["Si", 0.3801, 0.6113, 0.8312], ["O", 0.3922, 0.3371, 0.9226], ["Si", 0.1431, 0.174, 0.7747], ["O", 0.4765, 0.9696, 0.8668], ["O", 0.8762, 0.0665, 0.6321], ["O", 0.9611, 0.4908, 0.8243], ["Si", 0.0182, 0.2623, 0.7126], ["O", 0.493, 0.0505, 0.5965], ["O", 0.7988, 0.5312, 0.7834], ["La", 0.0868, 0.8904, 0.6392], ["O", 0.1839, 0.6841, 0.6401], ["O", 0.5772, 0.9713, 0.6373], ["O", 0.5151, 0.1501, 0.7572], ["O", 0.0121, 0.0206, 0.9694], ["La", 0.9878, 0.7811, 0.7791], ["O", 0.0462, 0.6955, 0.8602], ["O", 0.3309, 0.1782, 0.9675], ["O", 0.1205, 0.8218, 0.7338], ["Si", 0.5116, 0.0347, 0.7803], ["O", 0.6612, 0.0355, 0.7798], ["O", 0.3991, 0.7102, 0.8044], ["Si", 0.8365, 0.4251, 0.801]]}, "structure_after_r2scan": {"lattice_angstrom": [[9.228, 5.328, 0.0], [-9.228, 5.328, 0.0], [0.0, 0.0, 48.627]], "sites_fractional": [["Si", 0.0025, 0.5009, 0.5619], ["Si", 0.1623, 0.8261, 0.563], ["Si", 0.0062, 0.9943, 0.5665], ["Si", 0.1544, 0.3241, 0.565], ["Si", 0.3348, 0.6667, 0.5623], ["Si", 0.3326, 0.1664, 0.5569], ["Si", 0.5007, 0.5016, 0.5638], ["Si", 0.6706, 0.8383, 0.5664], ["Si", 0.5008, 0.0062, 0.5645], ["Si", 0.6694, 0.3366, 0.5635], ["Si", 0.8315, 0.665, 0.5632], ["Si", 0.8317, 0.1705, 0.5623], ["C", 0.1692, 0.6667, 0.5488], ["C", 0.3296, 0.9969, 0.5509], ["C", 0.1653, 0.1654, 0.5509], ["C", 0.3294, 0.4944, 0.5524], ["C", 0.5029, 0.8372, 0.5521], ["C", 0.5002, 0.3336, 0.5503], ["C", 0.6658, 0.6698, 0.551], ["C", 0.838, 0.0021, 0.5526], ["C", 0.6647, 0.1684, 0.5502], ["C", 0.835, 0.5005, 0.55], ["C", 0.9986, 0.8291, 0.5507], ["C", 0.9992, 0.3338, 0.5495], ["Si", 0.1666, 0.6665, 0.5111], ["Si", 0.3324, 0.9986, 0.5113], ["Si", 0.1656, 0.1665, 0.5115], ["Si", 0.332, 0.4985, 0.5125], ["Si", 0.5015, 0.8346, 0.5126], ["Si", 0.5004, 0.3337, 0.5111], ["Si", 0.6666, 0.6683, 0.5123], ["Si", 0.8342, 0.9994, 0.513], ["Si", 0.6666, 0.1671, 0.5118], ["Si", 0.834, 0.4999, 0.5117], ["Si", 0.999, 0.832, 0.512], ["Si", 0.0003, 0.3338, 0.5114], ["C", 0.1667, 0.5, 0.4989], ["C", 0.3333, 0.8333, 0.4989], ["C", 0.1667, 1.0, 0.4989], ["C", 0.3333, 0.3333, 0.4989], ["C", 0.5, 0.6667, 0.4989], ["C", 0.5, 0.1667, 0.4989], ["C", 0.6667, 0.5, 0.4989], ["C", 0.8333, 0.8333, 0.4989], ["C", 0.6667, 1.0, 0.4989], ["C", 0.8333, 0.3333, 0.4989], ["C", 0.0, 0.6667, 0.4989], ["C", 0.0, 0.1667, 0.4989], ["Si", 0.1667, 0.5, 0.46], ["Si", 0.3333, 0.8333, 0.46], ["Si", 0.1667, 1.0, 0.46], ["Si", 0.3333, 0.3333, 0.46], ["Si", 0.5, 0.6667, 0.46], ["Si", 0.5, 0.1667, 0.46], ["Si", 0.6667, 0.5, 0.46], ["Si", 0.8333, 0.8333, 0.46], ["Si", 0.6667, 1.0, 0.46], ["Si", 0.8333, 0.3333, 0.46], ["Si", 0.0, 0.6667, 0.46], ["Si", 0.0, 0.1667, 0.46], ["C", 0.1667, 0.6667, 0.447], ["C", 0.3333, 0.0, 0.447], ["C", 0.1667, 0.1667, 0.447], ["C", 0.3333, 0.5, 0.447], ["C", 0.5, 0.8333, 0.447], ["C", 0.5, 0.3333, 0.447], ["C", 0.6667, 0.6667, 0.447], ["C", 0.8333, 0.0, 0.447], ["C", 0.6667, 0.1667, 0.447], ["C", 0.8333, 0.5, 0.447], ["C", 0.0, 0.8333, 0.447], ["C", 0.0, 0.3333, 0.447], ["Si", 0.1667, 0.6667, 0.4082], ["Si", 0.3333, 0.0, 0.4082], ["Si", 0.1667, 0.1667, 0.4082], ["Si", 0.3333, 0.5, 0.4082], ["Si", 0.5, 0.8333, 0.4082], ["Si", 0.5, 0.3333, 0.4082], ["Si", 0.6667, 0.6667, 0.4082], ["Si", 0.8333, 0.0, 0.4082], ["Si", 0.6667, 0.1667, 0.4082], ["Si", 0.8333, 0.5, 0.4082], ["Si", 0.0, 0.8333, 0.4082], ["Si", 0.0, 0.3333, 0.4082], ["C", 1.0, 0.5, 0.3954], ["C", 0.1667, 0.8333, 0.3954], ["C", 0.0, 0.0, 0.3954], ["C", 0.1667, 0.3333, 0.3954], ["C", 0.3333, 0.6667, 0.3954], ["C", 0.3333, 0.1667, 0.3954], ["C", 0.5, 0.5, 0.3954], ["C", 0.6667, 0.8333, 0.3954], ["C", 0.5, 1.0, 0.3954], ["C", 0.6667, 0.3333, 0.3954], ["C", 0.8333, 0.6667, 0.3954], ["C", 0.8333, 0.1667, 0.3954], ["Si", 1.0, 0.5, 0.3564], ["Si", 0.1667, 0.8333, 0.3564], ["Si", 0.0, 0.0, 0.3564], ["Si", 0.1667, 0.3333, 0.3564], ["Si", 0.3333, 0.6667, 0.3564], ["Si", 0.3333, 0.1667, 0.3564], ["Si", 0.5, 0.5, 0.3564], ["Si", 0.6667, 0.8333, 0.3564], ["Si", 0.5, 1.0, 0.3564], ["Si", 0.6667, 0.3333, 0.3564], ["Si", 0.8333, 0.6667, 0.3564], ["Si", 0.8333, 0.1667, 0.3564], ["C", 0.1667, 0.6667, 0.3435], ["C", 0.3333, 0.0, 0.3435], ["C", 0.1667, 0.1667, 0.3435], ["C", 0.3333, 0.5, 0.3435], ["C", 0.5, 0.8333, 0.3435], ["C", 0.5, 0.3333, 0.3435], ["C", 0.6667, 0.6667, 0.3435], ["C", 0.8333, 0.0, 0.3435], ["C", 0.6667, 0.1667, 0.3435], ["C", 0.8333, 0.5, 0.3435], ["C", 0.0, 0.8333, 0.3435], ["C", 0.0, 0.3333, 0.3435], ["H", 0.1667, 0.6667, 0.3215], ["H", 0.3333, 0.0, 0.3215], ["H", 0.1667, 0.1667, 0.3215], ["H", 0.3333, 0.5, 0.3215], ["H", 0.5, 0.8333, 0.3215], ["H", 0.5, 0.3333, 0.3215], ["H", 0.6667, 0.6667, 0.3215], ["H", 0.8333, 0.0, 0.3215], ["H", 0.6667, 0.1667, 0.3215], ["H", 0.8333, 0.5, 0.3215], ["H", 0.0, 0.8333, 0.3215], ["H", 0.0, 0.3333, 0.3215], ["Si", 0.9989, 0.5014, 0.001], ["Si", 0.1605, 0.8377, 0.9983], ["Si", 0.9995, 0.0019, 0.0021], ["Si", 0.1677, 0.3343, 0.0073], ["Si", 0.3298, 0.6642, 0.9981], ["Si", 0.3382, 0.1693, 0.0003], ["Si", 0.5004, 0.4997, 0.9982], ["Si", 0.6706, 0.8273, 0.9983], ["Si", 0.5017, 0.9984, 0.998], ["Si", 0.6692, 0.3333, 0.9997], ["Si", 0.8302, 0.6634, 0.0023], ["Si", 0.8316, 0.1666, 0.0], ["C", 0.1661, 0.6708, 0.0113], ["C", 0.3334, 0.9986, 0.0116], ["C", 0.1697, 0.1679, 0.0138], ["C", 0.3333, 0.5016, 0.013], ["C", 0.5012, 0.8303, 0.0105], ["C", 0.503, 0.3343, 0.0124], ["C", 0.6648, 0.6644, 0.0139], ["C", 0.8315, 0.0004, 0.0124], ["C", 0.6648, 0.1645, 0.0129], ["C", 0.8331, 0.4987, 0.0141], ["C", 0.998, 0.834, 0.0139], ["C", 0.9999, 0.3331, 0.0137], ["Si", 0.1666, 0.6684, 0.051], ["Si", 0.3338, 0.9993, 0.051], ["Si", 0.1676, 0.1668, 0.0528], ["Si", 0.3341, 0.501, 0.0521], ["Si", 0.5004, 0.8327, 0.0505], ["Si", 0.5016, 0.3338, 0.0513], ["Si", 0.6659, 0.6661, 0.0518], ["Si", 0.8317, 0.9992, 0.0515], ["Si", 0.6655, 0.1656, 0.0514], ["Si", 0.8327, 0.4997, 0.0522], ["Si", 0.9996, 0.833, 0.0521], ["Si", 0.9995, 0.3332, 0.0527], ["C", 0.1667, 0.5, 0.0646], ["C", 0.3333, 0.8333, 0.0646], ["C", 0.1667, 1.0, 0.0646], ["C", 0.3333, 0.3333, 0.0646], ["C", 0.5, 0.6667, 0.0646], ["C", 0.5, 0.1667, 0.0646], ["C", 0.6667, 0.5, 0.0646], ["C", 0.8333, 0.8333, 0.0646], ["C", 0.6667, 1.0, 0.0646], ["C", 0.8333, 0.3333, 0.0646], ["C", 0.0, 0.6667, 0.0646], ["C", 0.0, 0.1667, 0.0646], ["Si", 0.1667, 0.5, 0.1036], ["Si", 0.3333, 0.8333, 0.1036], ["Si", 0.1667, 1.0, 0.1036], ["Si", 0.3333, 0.3333, 0.1036], ["Si", 0.5, 0.6667, 0.1036], ["Si", 0.5, 0.1667, 0.1036], ["Si", 0.6667, 0.5, 0.1036], ["Si", 0.8333, 0.8333, 0.1036], ["Si", 0.6667, 1.0, 0.1036], ["Si", 0.8333, 0.3333, 0.1036], ["Si", 0.0, 0.6667, 0.1036], ["Si", 0.0, 0.1667, 0.1036], ["C", 0.1667, 0.6667, 0.1165], ["C", 0.3333, 0.0, 0.1165], ["C", 0.1667, 0.1667, 0.1165], ["C", 0.3333, 0.5, 0.1165], ["C", 0.5, 0.8333, 0.1165], ["C", 0.5, 0.3333, 0.1165], ["C", 0.6667, 0.6667, 0.1165], ["C", 0.8333, 0.0, 0.1165], ["C", 0.6667, 0.1667, 0.1165], ["C", 0.8333, 0.5, 0.1165], ["C", 0.0, 0.8333, 0.1165], ["C", 0.0, 0.3333, 0.1165], ["Si", 0.1667, 0.6667, 0.1553], ["Si", 0.3333, 0.0, 0.1553], ["Si", 0.1667, 0.1667, 0.1553], ["Si", 0.3333, 0.5, 0.1553], ["Si", 0.5, 0.8333, 0.1553], ["Si", 0.5, 0.3333, 0.1553], ["Si", 0.6667, 0.6667, 0.1553], ["Si", 0.8333, 0.0, 0.1553], ["Si", 0.6667, 0.1667, 0.1553], ["Si", 0.8333, 0.5, 0.1553], ["Si", 0.0, 0.8333, 0.1553], ["Si", 0.0, 0.3333, 0.1553], ["C", 1.0, 0.5, 0.1682], ["C", 0.1667, 0.8333, 0.1682], ["C", 0.0, 0.0, 0.1682], ["C", 0.1667, 0.3333, 0.1682], ["C", 0.3333, 0.6667, 0.1682], ["C", 0.3333, 0.1667, 0.1682], ["C", 0.5, 0.5, 0.1682], ["C", 0.6667, 0.8333, 0.1682], ["C", 0.5, 1.0, 0.1682], ["C", 0.6667, 0.3333, 0.1682], ["C", 0.8333, 0.6667, 0.1682], ["C", 0.8333, 0.1667, 0.1682], ["Si", 1.0, 0.5, 0.2071], ["Si", 0.1667, 0.8333, 0.2071], ["Si", 0.0, 0.0, 0.2071], ["Si", 0.1667, 0.3333, 0.2071], ["Si", 0.3333, 0.6667, 0.2071], ["Si", 0.3333, 0.1667, 0.2071], ["Si", 0.5, 0.5, 0.2071], ["Si", 0.6667, 0.8333, 0.2071], ["Si", 0.5, 1.0, 0.2071], ["Si", 0.6667, 0.3333, 0.2071], ["Si", 0.8333, 0.6667, 0.2071], ["Si", 0.8333, 0.1667, 0.2071], ["C", 0.1667, 0.6667, 0.2201], ["C", 0.3333, 0.0, 0.2201], ["C", 0.1667, 0.1667, 0.2201], ["C", 0.3333, 0.5, 0.2201], ["C", 0.5, 0.8333, 0.2201], ["C", 0.5, 0.3333, 0.2201], ["C", 0.6667, 0.6667, 0.2201], ["C", 0.8333, 0.0, 0.2201], ["C", 0.6667, 0.1667, 0.2201], ["C", 0.8333, 0.5, 0.2201], ["C", 0.0, 0.8333, 0.2201], ["C", 0.0, 0.3333, 0.2201], ["H", 0.1667, 0.6667, 0.2421], ["H", 0.3333, 0.0, 0.2421], ["H", 0.1667, 0.1667, 0.2421], ["H", 0.3333, 0.5, 0.2421], ["H", 0.5, 0.8333, 0.2421], ["H", 0.5, 0.3333, 0.2421], ["H", 0.6667, 0.6667, 0.2421], ["H", 0.8333, 0.0, 0.2421], ["H", 0.6667, 0.1667, 0.2421], ["H", 0.8333, 0.5, 0.2421], ["H", 0.0, 0.8333, 0.2421], ["H", 0.0, 0.3333, 0.2421], ["Si", 0.4936, 0.5023, 0.9174], ["La", 0.9937, 0.0722, 0.8839], ["O", 0.9379, 0.7419, 0.8214], ["O", 0.045, 0.3472, 0.7326], ["O", 0.9121, 0.8388, 0.9303], ["O", 0.1354, 0.2666, 0.776], ["O", 0.1944, 0.7401, 0.8017], ["O", 0.8902, 0.762, 0.7249], ["O", 0.369, 0.819, 0.9244], ["O", 0.5264, 0.486, 0.8851], ["Si", 0.6098, 0.286, 0.8433], ["Si", 0.4857, 0.9867, 0.9311], ["O", 0.8032, 0.6939, 0.8692], ["Si", 0.8404, 0.3376, 0.9538], ["O", 0.1822, 0.5381, 0.7698], ["O", 0.6968, 0.4682, 0.7244], ["Si", 0.3084, 0.6501, 0.9318], ["O", 0.3102, 0.6449, 0.9654], ["O", 0.6687, 0.3662, 0.5962], ["O", 0.6305, 0.0464, 0.9131], ["O", 0.9929, 0.3442, 0.6384], ["La", 0.298, 0.9139, 0.8429], ["O", 0.1704, 0.0541, 0.9253], ["O", 0.783, 0.0573, 0.8705], ["O", 0.6904, 0.2717, 0.8152], ["O", 0.6739, 0.522, 0.6422], ["O", 0.9522, 0.0682, 0.728], ["Si", 0.2665, 0.1463, 0.7193], ["O", 0.863, 0.3952, 0.6806], ["O", 0.6985, 0.8176, 0.965], ["O", 0.9792, 0.4781, 0.9681], ["Si", 0.5853, 0.7499, 0.6827], ["O", 0.0289, 0.5176, 0.5953], ["O", 0.002, 0.9659, 0.7769], ["O", 0.9156, 0.3044, 0.781], ["O", 0.4314, 0.2104, 0.8414], ["O", 0.8149, 0.6493, 0.5967], ["La", 0.5759, 0.3266, 0.7609], ["O", 0.0106, 0.407, 0.8753], ["O", 0.1599, 0.9918, 0.7041], ["O", 0.1614, 0.7953, 0.5966], ["Si", 0.2921, 0.6896, 0.7854], ["O", 0.5882, 0.2026, 0.6442], ["O", 0.2153, 0.2589, 0.7099], ["O", 0.4264, 0.0957, 0.9234], ["O", 0.4465, 0.0082, 0.807], ["Si", 0.0759, 0.5244, 0.8512], ["O", 0.407, 0.5901, 0.919], ["O", 0.0397, 0.9849, 0.598], ["Si", 0.9561, 0.22, 0.6167], ["O", 0.2473, 0.5666, 0.8466], ["O", 0.6764, 0.8472, 0.6001], ["O", 0.694, 0.3332, 0.9661], ["Si", 0.1746, 0.6543, 0.6082], ["O", 0.2622, 0.1359, 0.7535], ["O", 0.8391, 0.1938, 0.9669], ["O", 0.2932, 0.7913, 0.6854], ["O", 0.6618, 0.6138, 0.9254], ["Si", 0.0275, 0.3916, 0.9081], ["Si", 0.2989, 0.2449, 0.8331], ["La", 0.769, 0.9121, 0.7542], ["O", 0.5485, 0.6439, 0.8449], ["O", 0.8262, 0.6586, 0.9691], ["La", 0.4059, 0.9285, 0.7195], ["O", 0.5222, 0.5007, 0.5969], ["O", 0.661, 0.4574, 0.8434], ["O", 0.1872, 0.2112, 0.8569], ["Si", 0.6691, 0.5077, 0.6105], ["O", 0.6341, 0.6393, 0.6971], ["O", 0.0073, 0.7537, 0.6786], ["Si", 0.9897, 0.3689, 0.6716], ["O", 0.3193, 0.6633, 0.5957], ["O", 0.5877, 0.8567, 0.7066], ["O", 0.0582, 0.264, 0.9142], ["O", 0.8302, 0.198, 0.595], ["O", 0.87, 0.357, 0.9217], ["O", 0.7008, 0.8223, 0.6567], ["O", 0.4251, 0.6567, 0.6678], ["Si", 0.7065, 0.9229, 0.6312], ["Si", 0.07, 0.3662, 0.7652], ["O", 0.6626, 0.6527, 0.7538], ["O", 0.329, 0.9829, 0.639], ["Si", 0.9612, 0.749, 0.8538], ["La", 0.6443, 0.3698, 0.6769], ["Si", 0.6368, 0.5749, 0.8608], ["O", 0.1476, 0.5523, 0.9197], ["O", 0.1381, 0.8552, 0.9646], ["Si", 0.3389, 0.1711, 0.9343], ["O", 0.4935, 0.5057, 0.9664], ["O", 0.9789, 0.2225, 0.6842], ["Si", 0.4966, 0.0487, 0.6306], ["O", 0.1512, 0.4973, 0.6802], ["O", 0.3599, 0.4098, 0.8218], ["Si", 0.0623, 0.9337, 0.9472], ["O", 0.5111, 0.9986, 0.9647], ["O", 0.2349, 0.1363, 0.8064], ["O", 0.1063, 0.2801, 0.5975], ["O", 0.0748, 0.9069, 0.8653], ["Si", 0.0499, 0.8134, 0.7094], ["O", 0.4333, 0.1929, 0.7131], ["O", 0.4057, 0.8265, 0.7654], ["O", 0.6526, 0.2198, 0.8688], ["Si", 0.6405, 0.0619, 0.8786], ["Si", 0.762, 0.7282, 0.9475], ["Si", 0.2701, 0.6535, 0.6691], ["Si", 0.7179, 0.6293, 0.7247], ["Si", 0.3877, 0.5692, 0.8309], ["O", 0.3947, 0.33, 0.9237], ["Si", 0.1464, 0.1206, 0.7781], ["O", 0.4839, 0.9405, 0.8673], ["O", 0.8758, 0.0594, 0.6311], ["O", 0.9747, 0.456, 0.8244], ["Si", 0.0449, 0.2204, 0.7137], ["O", 0.4962, 0.0376, 0.5964], ["O", 0.8144, 0.4782, 0.7812], ["La", 0.0942, 0.8912, 0.6409], ["O", 0.1902, 0.666, 0.6403], ["O", 0.5773, 0.9553, 0.6379], ["O", 0.5588, 0.1058, 0.7572], ["O", 0.0161, 0.017, 0.9693], ["La", 0.9929, 0.7323, 0.7777], ["O", 0.0606, 0.665, 0.8597], ["O", 0.3341, 0.1696, 0.9674], ["O", 0.1379, 0.7838, 0.7332], ["Si", 0.5295, 0.9883, 0.7821], ["O", 0.6713, 0.9789, 0.7869], ["O", 0.4034, 0.6624, 0.8037], ["Si", 0.8501, 0.3786, 0.8014]]}, "definitions": "The barrier for holes is the channel's valence edge less the insulator's, and that for electrons is the insulator's conduction edge less the channel's. By our own rule, the glass's valence edge passes over one filled level for every 20 anions, which in oxides usually puts it 0.2 to 0.7 eV under the highest, and with nitrogen can put it further. Its conduction edge passes over up to as many empty levels that are spread over fewer than ten atoms.", "notes_on_the_results": {"known_limit": "Against 12 measured cases on GaN and SiC, ten of this method's conduction edges were within about 0.8 eV, as often high as low. MgO's was about 3 eV too low, and that of an oxide of Al and Ti 1.5 eV too high. So a change in the barrier for electrons between insulators was no better than predicting none. "}, "run_times": ["r²SCAN and HSE06 on the channel's crystal (8 atoms): 8 s on 16 vCPUs (Intel Xeon).", "melt, quench and vibrations of the glass with PET-MAD, 6 runs (116 atoms): 2,178 to 2,872 s each on 4 vCPUs (AMD EPYC).", "r²SCAN relaxation of the glass in the DFT code, 6 runs (116 atoms): 149 to 492 s each on 16 vCPUs (AMD EPYC).", "levels of the glass in the DFT code, once with HSE06 and twice with dielectric-dependent PBE0, 6 runs (116 atoms): 288 to 485 s each on 16 vCPUs (AMD EPYC, Intel Xeon).", "melt and quench of the insulator on the channel with PET-MAD, 10 runs (296 atoms): 1,077 to 1,782 s each on 16 vCPUs (AMD EPYC).", "r²SCAN relaxation of the stack in the DFT code, 10 runs (392 atoms): 260 to 759 s each on 16 vCPUs (AMD EPYC, Intel Xeon)."]}